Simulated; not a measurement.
{"formula": "K2Hg7", "space_group": "P-3m1", "property": "surface energy and work function", "of": {"face": "(1 0 -1 0)", "termination": "half a plane of Hg, with 2 Hg at 1.10 Å beneath it as cut"}, "method": {"name": "r²SCAN on a slab", "program": "dft", "known_error": "In our r²SCAN tests, work functions were 0.2 eV too low on average and up to 0.7 (37 faces of 16 crystals), and five elements' mean surface energies within 21% of measurement; compounds' are untested."}, "notes": ["The surface stress is rough: in our test on one face of a metal, it went from 0.8 to 1.9 N/m with the mesh and the thickness.", "The cut leaves half of one plane on each side, and a face that ends in a whole plane can have very different values.", "The cut breaks 11.4 Hg–Hg (3.03 to 3.06 Å) and 9.1 K–Hg (3.65 Å) bonds per nm², for the two new faces together.", "The slab is bare and stoichiometric. A learned potential (PET-OMat) chose its cut and starting positions, from which r²SCAN relaxed it. A reconstruction may have been missed, and no other thickness was tried.", "The values leave out spin–orbit coupling."], "caution": "Some of these results are doubtful; see the notes after them.", "values": {"surface_energy_J_per_m2": 0.32, "work_function_eV": 3.44, "tensile_surface_stress_averaged_over_directions_N_per_m": 0.2, "outer_atoms_move_out_from_slab_middle_A": {"Hg": -0.18}}, "structure": {"cell": {"a": 6.967, "c": 6.304}, "sites": [["K", "2d", "1/3", "2/3", 0.1628], ["Hg", "1a", 0, 0, 0], ["Hg", "6i", 0.1822, 0.8178, 0.6693]], "relaxed_in": "r²SCAN", "starting_structure": "a calculated one from the Materials Project", "slab": {"atoms": 54, "thickness_A": 18.1, "surface_cell": {"a": 6.97, "b": 12.61, "gamma": 90.0}}}, "ground_state": {"method": "r²SCAN", "program": "dft", "energy_above_hull_meV_per_atom": 0, "magnetic_order": "none"}, "notes_on_the_results": {"notes": ["The atoms of so soft a crystal can stay where the learned potential left them, with forces under the limit, so the outer atoms' moves are unsure.", "Another cut of this face gives 0.26 J/m²."]}, "run_times": {"this_property": ["The learned potential PET-OMat, first guess at the structure, which DFT may not use (9 atoms): 9 s on 4 vCPUs (AMD EPYC).", "The learned potential PET-OMat, screening and relaxations of candidate slabs, 3 runs (at most 112 atoms): from 65 s (1 face) to 4.2 min (12 faces) on 16 vCPUs (AMD EPYC), summing to 6.4 min.", "r²SCAN relaxation in a fixed cell, 6 runs (cell with vacuum): from 19 s (18 atoms, 36 k-points, 4 steps) to 2.4 min (54 atoms, 18 k-points, 9 steps) on 16 vCPUs (AMD EPYC), summing to 6.5 min.", "r²SCAN single point, 11 runs: from 14 s (9 atoms, 704 k-points) to 96 s (54 atoms, 40 k-points, cell with vacuum) on 16 vCPUs (AMD EPYC), summing to 9.2 min.", "Together these used 5.9 vCPU-hours.", "These runs were for 6 cuts of its faces together."]}}